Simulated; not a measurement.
{"formula": "Sr2Ag3RuO6", "space_group": "C2/m", "property": "dielectric response", "method": {"name": "r²SCAN finite displacements for the vibrations and the Born charges, by forces and Berry phases, and HSE06 perturbation theory for the electronic permittivity, at 0 K, in its magnetic order", "program": "dft", "known_error": "In our tests of this method on magnetic insulators in which HSE06 gave a value, most of them with a U, the electronic permittivity was typically 5% from the measured one (12 crystals, whose mean errors reached 10%), and the static one typically 7% (15, many measured at room temperature, whose mean errors reached 21%), but no tested crystal had a moment on a 4d or 5d metal."}, "notes": ["Perturbation theory here doesn't take r²SCAN with spin, so the electronic permittivity is HSE06's, on the same structure.", "The indices and the reflectance, at normal incidence, hold well below the gap and above the vibrations, and the polarisability is by Clausius and Mossotti's relation. A single permittivity is a mean over directions, and the single index and the reflectance follow from the mean electronic permittivity. The principal indices are listed lowest first, and the birefringence is their spread.", "Tensors have x along a and y in the plane of a and b, and a Born tensor is that of the atom at its site's listed position, with a row for each direction of the field. An element's sites are numbered in the structure's order.", "The listed frequencies are harmonic, at Γ and transverse, with each degenerate set given once, and a negative one is imaginary. Stability away from Γ wasn't calculated.", "The remaining notes are on the crystal's structure and ground state.", "r²SCAN can choose the wrong magnetic order, or give one to a crystal that really has none."], "caution": "Some of these results are doubtful; see the notes after them.", "values": {"static_permittivity": null, "electronic_permittivity": 5.04, "ionic_permittivity": null, "refractive_index": 2.24, "principal_refractive_indices": [2.141, 2.224, 2.362], "birefringence": 0.221, "reflectance_below_the_gap": 0.147, "electronic_polarisability_Å3_per_formula_unit": 27.2, "static_permittivity_tensor": null, "electronic_permittivity_tensor": [[4.95, 0, -0.05], [0, 4.58, 0], [-0.05, 0, 5.57]], "born_charges_e": [{"site": "Ag1", "mean": 0.89, "tensor": [[0.67, 0, 0.71], [0, 0.15, 0], [0.44, 0, 1.85]]}, {"site": "Ag2", "mean": 0.87, "tensor": [[0.31, 0, -0.46], [0, 0.4, 0], [-0.35, 0, 1.9]]}, {"site": "Sr", "mean": 2.56, "tensor": [[2.93, 0, 0.04], [0, 3.05, 0], [0.02, 0, 1.72]]}, {"site": "Ru", "mean": 6.01, "tensor": [[6.46, 0, -0.08], [0, 5.49, 0], [0.09, 0, 6.09]]}, {"site": "O1", "mean": -2.33, "tensor": [[-3.21, 0, -0.81], [0, -1.25, 0], [-1.4, 0, -2.54]]}, {"site": "O2", "mean": -2.28, "tensor": [[-1.79, 0.78, 0.46], [0.63, -2.51, -0.41], [0.73, -1.12, -2.52]]}], "infrared_active_frequencies_cm-1": [53, 56, 87, 88, 117, 138, 208, 225, 273, 338, 351, 354, 402, 407, 409, 550, 551, 573], "permittivity_that_each_adds": null, "other_optical_frequencies_cm-1": [-29, 64, 110, 125, 184, 191, 242, 288, 326, 389, 397, 490, 545, 566, 657], "highest_polar_longitudinal_frequency_cm-1": 676}, "structure": {"cell": {"a": 6.035, "b": 10.613, "c": 6.568, "beta": 108.94}, "sites": [["Ag", "2a", 0, 0, 0], ["Ag", "4g", 0, 0.3655, 0], ["Sr", "4h", 0, 0.1672, 0.5], ["Ru", "2d", 0, 0.5, 0.5], ["O", "4i", 0.1653, 0, 0.3272], ["O", "8j", 0.0733, 0.3646, 0.3275]], "relaxed_in": "r²SCAN", "starting_structure": "a calculated one from the Alexandria database"}, "ground_state": {"method": "r²SCAN", "program": "dft", "energy_above_hull_meV_per_atom": 38, "magnetic_order": "antiferromagnetic"}, "notes_on_the_results": {"notes": ["The static permittivity is too unsure to count as a result. A vibration at Γ is imaginary, at 29i cm⁻¹, so in r²SCAN the crystal would distort, unless zero-point motion or heat holds it. The ions' response holds only at a minimum. Moving the atoms along the vibration at 29i cm⁻¹ would lower the space group to P-1. As calculated, the static permittivity would be 9.42 along b, and from 9.16 to 10.4 in the plane of a and c, with a mean of 9.66.", "The lowest optical vibration's kinetic energy is 56% Sr, 34% Ag and 10% O, and the highest one's 100% O.", "By site, the lowest vibration's kinetic energy is 56% Sr and 34% Ag2.", "Where the gap without exact exchange is narrow or closed, as it is here, HSE06's electronic permittivity can be far off.", "The structure's symmetry forbids piezoelectricity.", "For comparison, the crystal was relaxed again and calculated wholly in PBEsol, with a U of 3.5 eV on Ru. Its volume there is 2.0% smaller. Its gap on the k-mesh is then 0.82 eV. That gives a mean electronic permittivity of 7.08 and no firm static one, with the lowest vibration at 30i cm⁻¹. That relaxation, and any run in PBEsol with phonons or Berry phases, count in this record's times, but not in its values.", "The remaining notes are on the crystal's structure and ground state.", "Without a U, the gap in r²SCAN of a compound with moments on an open d shell can be several times too narrow.", "The ground state leaves out spin–orbit coupling, which is strong on Ru, and can change or remove the moments, and with them the order and any gap."]}, "run_times": {"this_property": ["r²SCAN finite-difference Γ-point phonons with their ground state (24 atoms, 60 k-points, spin-polarised): 13 min on 16 vCPUs (AMD EPYC).", "r²SCAN single point with Berry-phase polarisation, 21 runs (24 atoms, 108 k-points, spin-polarised): 28 to 76 s each on 16 vCPUs (AMD EPYC), summing to 20 min.", "HSE06 single point (24 atoms, 24 k-points, spin-polarised): 1.8 min on 16 vCPUs (AMD EPYC).", "HSE06 DFPT permittivity and Born charges with their ground state (24 atoms, 24 k-points, further k-points of its own for the field's response, spin-polarised): 24 min on 32 vCPUs (Intel Xeon).", "PBEsol+U single point (24 atoms, 30 k-points, spin-polarised): 36 s on 4 vCPUs (AMD EPYC).", "PBEsol+U single point, 2 runs (24 atoms, spin-polarised): 29 s (128 k-points) and 35 s (120 k-points) on 16 vCPUs (AMD EPYC).", "PBEsol+U relaxation (24 atoms, 50 k-points, spin-polarised, 5 steps): 27 s on 16 vCPUs (AMD EPYC).", "PBEsol+U single point with band energies, 2 runs (24 atoms, 120 k-points, spin-polarised): 30 s (bands at 5 k-points) and 56 s (bands at 119 k-points) on 16 vCPUs (AMD EPYC).", "PBEsol+U DFPT Γ-point phonons, permittivity and Born charges with their ground state (24 atoms, 75 k-points, further k-points of its own for the field's response, spin-polarised): 8.3 min on 16 vCPUs (AMD EPYC).", "Together these used 25 vCPU-hours."]}}